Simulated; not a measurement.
{"formula": "Ni3Ge", "space_group": "Pm-3m", "property": "surface energy and work function", "of": {"face": "(1 1 0)", "termination": "half a plane of Ni, with NiGe at 1.25 Å beneath it as cut"}, "method": {"name": "r²SCAN on a slab", "program": "dft", "known_error": "In our r²SCAN tests, work functions were 0.2 eV too low on average and up to 0.7 (37 faces of 16 crystals), and five elements' mean surface energies within 21% of measurement; compounds' are untested."}, "notes": ["The slab was started in the crystal's magnetic order, and no other was tried at the face.", "The surface stress is rough: in our test on one face of a metal, it went from 0.8 to 1.9 N/m with the mesh and the thickness.", "The cut leaves half of one plane on each side, and a face that ends in a whole plane can have very different values.", "The cut breaks 34.0 Ni–Ge (2.50 Å) and 34.0 Ni–Ni (2.50 Å) bonds per nm², for the two new faces together.", "The slab is bare and stoichiometric. A learned potential (PET-OMat) chose its cut and starting positions, from which r²SCAN relaxed it. A reconstruction may have been missed, and no other thickness was tried."], "caution": "The crystal's structure or ground state is in some doubt; see the notes after the results.", "structure": {"cell": {"a": 3.533}, "sites": [["Ni", "3c", 0, 0.5, 0.5], ["Ge", "1a", 0, 0, 0]], "relaxed_in": "r²SCAN", "starting_structure": "a calculated one from the Materials Project", "slab": {"atoms": 40, "thickness_A": 12.5, "surface_cell": {"a": 5.0, "b": 7.07, "gamma": 90.0}}}, "values": {"surface_energy_J_per_m2": 2.18, "work_function_eV": 4.32, "tensile_surface_stress_averaged_over_directions_N_per_m": 1.8, "outer_atoms_move_out_from_slab_middle_A": {"Ni": -0.21}}, "ground_state": {"method": "r²SCAN", "program": "dft", "energy_above_hull_meV_per_atom": 0, "magnetic_order": "none"}, "notes_on_the_results": {"notes": ["Another cut of this face gives 2.2 J/m², as the mean of its two sides.", "Another cut of this face gives 2.15 J/m².", "The remaining notes are on the crystal's structure and ground state.", "Learned potentials relaxed some other structures of this formula and put them higher, and DFT didn't calculate them, so one may still be lower."]}, "run_times": {"this_property": ["The learned potential PET-OMat, first guess at the structure, which DFT may not use (4 atoms): 7 s on 4 vCPUs (AMD EPYC).", "The learned potential PET-OMat, screening and relaxations of candidate slabs, 3 runs (at most 96 atoms): from 22 s (1 face) to 1.7 min (8 faces) on 16 vCPUs, summing to 2.8 min.", "r²SCAN relaxation in a fixed cell, 5 runs (spin-polarised, cell with vacuum): from 93 s (12 atoms, 121 k-points, 4 steps) to 14 min (40 atoms, 48 k-points, 4 steps) on 16 vCPUs (AMD EPYC), summing to 31 min.", "r²SCAN single point, 5 runs (spin-polarised): from 78 s (12 atoms, 256 k-points, cell with vacuum) to 13 min (40 atoms, 88 k-points, cell with vacuum) on 16 vCPUs, summing to 28 min.", "r²SCAN single point, 6 runs (4 atoms, spin-polarised): from 5.2 min (4,864 k-points) to 17 min (4,576 k-points) on 4 vCPUs (Intel Xeon), summing to 55 min.", "r²SCAN single point, 2 runs (spin-polarised): 37 s (40 atoms, 88 k-points, cell with vacuum) and 1.8 min (8 atoms, 2,288 k-points) on one H100 GPU.", "Together these used 20 vCPU-hours and 2.4 min of an H100.", "These runs were for 5 cuts of its faces together."]}}